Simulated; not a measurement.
{"formula": "V2Rh3Ir3", "space_group": "Pmmm", "property": "orbital make-up of the electronic states", "method": {"name": "r²SCAN, with Löwdin's projections of the states", "program": "our DFT code", "known_error": "In our tests on 61 crystals, our DFT code and VASP agreed within 0.05 eV on a centre and 1 point on a share nine times in ten, but another choice of orbitals often changes a share by 10 to 60% of itself, and typically moves a centre by 0.1 eV, or by 0.3 for an early metal's d and 0.7 for a metal's p."}, "notes": ["Our DFT code projects the states on free atoms' orbitals, made orthogonal by Löwdin's method, and our own script averages over energy, so counts and shares are approximate.", "A shell's centre is the mean energy of the middle 80% of its filled states, over all its element's atoms, and its marks are the means around their 10% and 90% points. Its count includes its share of the bonds, so a formally empty shell has one too.", "Energies are from the Fermi level, and states are counted down to −12 eV, or −17 for V 3d. A shell may have gaps between its marks, so its centre is a mean and needn't be a level. Weight in a distant band can pull a mark far out, and the centre too.", "Densities of states are of both spins, and are converged to about 5%, except beside narrow peaks and in dips. Those at the Fermi level are averaged over about 0.1 eV, so beside a steep edge they take in its tail.", "The rest of the states lies in shells that aren't named, such as most elements' outer s, or in no orbital, as between the atoms. Most metals' empty p shells aren't projected on, so their neighbours' counts and shares take in part of that weight.", "These states are calculated without spin–orbit coupling, which would split Ir 5d."], "structure": {"cell": {"a": 3.79, "b": 3.814, "c": 7.539}, "sites": [["V", "2q", 0, 0, 0.2499], ["Rh", "1e", 0, 0.5, 0], ["Rh", "2t", 0.5, 0.5, 0.2495], ["Ir", "1b", 0.5, 0, 0], ["Ir", "1d", 0.5, 0, 0.5], ["Ir", "1g", 0, 0.5, 0.5]], "relaxed_in": "r²SCAN", "starting_structure": "a calculated one from the Alexandria database"}, "values": {"filled_shells": {"V 3d": {"electrons_per_atom": 3.8, "centre_eV": -2.61, "lower_mark_eV": -5.6, "upper_mark_eV": -0.7}, "Rh 4d": {"electrons_per_atom": 8.2, "centre_eV": -3.36, "lower_mark_eV": -5.8, "upper_mark_eV": -1.1}, "Ir 5d": {"electrons_per_atom": 7.9, "centre_eV": -3.66, "lower_mark_eV": -6.0, "upper_mark_eV": -1.1}}, "states_at_the_fermi_level_per_eV_per_atom": 0.45, "mean_states_per_eV_per_atom_in_ranges_from_the_fermi_level": {"−1.5 to 0 eV": 0.94, "−0.3 to 0 eV": 0.52, "0 to 0.3 eV": 0.49, "0 to 1.5 eV": 1.26}, "shares_at_the_fermi_level_percent": {"Ir 5d": 32, "Rh 4d": 31, "V 3d": 29, "the rest": 8}, "states_at_the_fermi_level_per_eV_per_atom_of_its_element": {"V 3d": 0.52, "Rh 4d": 0.37, "Ir 5d": 0.38}}, "ground_state": {"method": "r²SCAN", "program": "our DFT code", "energy_above_hull_meV_per_atom": 8, "magnetic_order": "none"}, "notes_on_the_results": {"notes": ["Within 1.5 eV of the Fermi level the density of states, per eV and atom and averaged over about 0.1 eV, is highest (1.71) at +0.70 eV. Within 1.5 eV of the Fermi level it is lowest (0.45) at +0.05 eV."]}, "run_times": {"this_property": ["Our DFT code, r²SCAN single point with density of states (8 atoms, 405 k-points, 2,601-point k-mesh for the density of states): 32 s on 16 vCPUs (Intel Xeon)."]}}